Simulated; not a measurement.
{"material": "amorphous Ta₀.₉Y₀.₁O₂.₄ on monolayer WS₂", "family": "amorphous insulators on monolayer channels", "design": {"channel": "WS2", "host": "Ta", "guest": "Y", "share": 0.1, "nitrogen": 0}, "what": "one periodic stack of amorphous Ta₀.₉Y₀.₁O₂.₄ and monolayer WS₂, with two interfaces", "formula": "Ta29W12Y3H8O81S24", "method": "A stack is periodic, with one perfect trigonal prismatic sheet of 12 formula units between the two faces of a film of the insulator. The film was melted and quenched alone by the learned potential PET-MAD, with every mass set to 25 u, and four hydrogens on each face, which extra anions balance (two H₂O in an oxide). Restraints kept it within 21 Å, the anions apart, and each hydrogen on an anion near its face. That potential, with D3's dispersion, laid the sheet on the film and set the stack's height. Then r²SCAN+rVV10 relaxed its atoms for up to about eight steps at Γ, and r²SCAN at one other k-point lined up the sheet and the film's middle by the potentials at their atoms. The insulator's edges are medians over 6 cells of the glass alone, which PET-MAD quenched and r²SCAN relaxed. They are from PBE0 with 1/ε∞ of exact exchange, in one snapshot of PET-MAD's zero-point and 300 K vibrations. The sheet is cut from the 2H crystal, as r²SCAN+rVV10 relaxes that. Its edges are the free sheet's in HSE06, each moved as spin–orbit coupling moves r²SCAN's. The code is our DFT code, but for the crystal, the spin–orbit shifts and the glass's ε∞, which are VASP's.", "check_against_measurements": {"summary": "This method failed its check, against 20 barriers for holes by photoemission on MoS₂ and WS₂ of one or more layers. A change of insulator was 1.31 eV off (root mean square), where 0.5 was allowed and predicting no change gives 1.28. The values were 1.0 eV off, and the worst, one each of TiO₂ and ZnO, 2.5 eV. Three changes of channel on silica were 0.95 eV off, against 0.57. Six conduction edges by internal photoemission were from 0.4 eV too low to 1.4 eV too high. These figures are from before hydrogen was tethered to the anions in the melt. The channel's gap, which the barrier for electrons subtracts, is unchecked, as are the density, the permittivity and the bonds.", "properties": {}}, "caveats": ["The barriers rest on the dipoles of the film's faces, which the potential and the assumed amount of hydrogen set, and the standard errors leave that out. The potential feels no long-range field, and nothing keeps a film unpolarised. So a stack's barriers are for the film's middle, between faces whose own can differ by 2 eV. An insulator that is grown on a sheet may meet it quite differently, and its screening of the sheet's gap isn't included.", "A stack has a gap if r²SCAN gives it over 0.3 eV at its one k-point. The others are averaged in, and the mean is unsound if they are the majority.", "By our own rule, a cell is partly crystallised if its cations' strongest Bragg peak is over half a perfect crystal's. Glassy ones have 0.15 to 0.4 of it, and some lie between.", "The hybrid's gaps of these glasses can miss those of real films by about 2 eV either way. Silica's is 9.9 eV against a measured 8.9 (Afanas'ev and Stesmans, 2000).", "The quick quench leaves defects in some films, such as molecules of water, or silicon with under four anions."], "this_stack": {"electron_barrier_ev": 0.667, "hole_barrier_ev": 2.811, "r2scan_gap_at_one_k_point_ev": 2.023}, "mean_of_all_stacks": {"electron_barrier_ev": 0.688, "hole_barrier_ev": 2.789, "percent_with_a_gap": 100.0}, "partly_crystallised": false, "strongest_bragg_peak_of_the_cations": 0.251, "closest_pair_across_without_hydrogen": {"atoms": "S–O", "angstrom": 2.96}, "hydrogens_on_no_anion": 0, "oxygens_with_two_or_more_hydrogens": 1, "quench_ps": 14.4, "structure_from_learned_potential": {"lattice_angstrom": [[10.97, 0.0, 0.0], [-5.485, 9.5, 0.0], [0.0, 0.0, 26.017]], "sites_fractional": [["W", 0.166, 0.657, 0.052], ["S", 0.8331, 0.3239, 0.9919], ["S", 0.834, 0.325, 0.1117], ["W", 0.3338, 0.9907, 0.0521], ["S", 0.0003, 0.6575, 0.9916], ["S", 0.9996, 0.658, 0.1118], ["W", 0.1667, 0.1571, 0.0509], ["S", 0.8335, 0.8245, 0.9912], ["S", 0.8338, 0.8245, 0.1116], ["W", 0.3335, 0.4909, 0.0513], ["S", 0.9997, 0.1579, 0.9915], ["S", 0.0012, 0.1582, 0.1112], ["W", 0.5007, 0.8241, 0.0522], ["S", 0.1668, 0.4914, 0.9916], ["S", 0.1675, 0.4916, 0.1113], ["W", 0.5006, 0.3246, 0.0517], ["S", 0.1677, 0.9902, 0.9915], ["S", 0.1668, 0.9914, 0.1114], ["W", 0.6677, 0.6582, 0.0515], ["S", 0.3347, 0.3248, 0.9913], ["S", 0.3322, 0.3233, 0.1106], ["W", 0.8337, 0.9904, 0.0516], ["S", 0.501, 0.6583, 0.9916], ["S", 0.5002, 0.6574, 0.1112], ["W", 0.6669, 0.1577, 0.052], ["S", 0.3334, 0.8222, 0.9933], ["S", 0.3334, 0.824, 0.1122], ["W", 0.8332, 0.4912, 0.0517], ["S", 0.5005, 0.1575, 0.9922], ["S", 0.5001, 0.1582, 0.1119], ["W", 0.9997, 0.8242, 0.0514], ["S", 0.6667, 0.4913, 0.9915], ["S", 0.6667, 0.4916, 0.1116], ["W", 0.0005, 0.3248, 0.0517], ["S", 0.6661, 0.9908, 0.992], ["S", 0.6674, 0.9911, 0.1119], ["O", 0.9332, 0.9, 0.507], ["Ta", 0.8297, 0.4239, 0.4431], ["Ta", 0.7643, 0.2097, 0.3314], ["Ta", 0.7056, 0.5248, 0.6801], ["Y", 0.072, 0.7019, 0.7377], ["Ta", 0.0771, 0.22, 0.3877], ["O", 0.1887, 0.3169, 0.3208], ["O", 0.6371, 0.278, 0.3238], ["O", 0.489, 0.9789, 0.4348], ["Ta", 0.5878, 0.5132, 0.4635], ["O", 0.1953, 0.5522, 0.3415], ["O", 0.6729, 0.5783, 0.7605], ["O", 0.355, 0.9501, 0.8981], ["Ta", 0.1128, 0.0459, 0.7741], ["O", 0.4484, 0.6717, 0.607], ["O", 0.0852, 0.2115, 0.7669], ["O", 0.3466, 0.8426, 0.3525], ["O", 0.89, 0.5856, 0.6949], ["O", 0.9842, 0.138, 0.4539], ["Ta", 0.3536, 0.503, 0.3567], ["Ta", 0.1392, 0.3895, 0.7355], ["O", 0.1603, 0.1117, 0.3953], ["Ta", 0.6149, 0.4279, 0.356], ["O", 0.9768, 0.2851, 0.6865], ["O", 0.829, 0.5131, 0.3718], ["O", 0.2218, 0.0085, 0.8216], ["O", 0.9804, 0.097, 0.2362], ["Ta", 0.0598, 0.2681, 0.5174], ["O", 0.7366, 0.3032, 0.5039], ["O", 0.2289, 0.4711, 0.5198], ["Ta", 0.1586, 0.7756, 0.5906], ["Ta", 0.1817, 0.6923, 0.3749], ["O", 0.9257, 0.1521, 0.3397], ["O", 0.4836, 0.3814, 0.5121], ["O", 0.8624, 0.8487, 0.3105], ["O", 0.4784, 0.4452, 0.6925], ["O", 0.2367, 0.4741, 0.6713], ["Ta", 0.8973, 0.1857, 0.6273], ["Ta", 0.4195, 0.2373, 0.6872], ["O", 0.0056, 0.7834, 0.6101], ["O", 0.2879, 0.1722, 0.6319], ["O", 0.7188, 0.5744, 0.2974], ["O", 0.4487, 0.1371, 0.5098], ["Ta", 0.6296, 0.8176, 0.6368], ["O", 0.4494, 0.6348, 0.2954], ["O", 0.3035, 0.1903, 0.7429], ["O", 0.6358, 0.0162, 0.3299], ["O", 0.7131, 0.5381, 0.6096], ["O", 0.4606, 0.8322, 0.8445], ["O", 0.199, 0.3989, 0.4132], ["O", 0.1643, 0.3881, 0.2188], ["Ta", 0.0503, 0.277, 0.2666], ["O", 0.6247, 0.3309, 0.6929], ["Ta", 0.5143, 0.611, 0.7402], ["O", 0.0812, 0.5048, 0.7613], ["O", 0.3332, 0.4937, 0.7656], ["O", 0.352, 0.3886, 0.5847], ["O", 0.6899, 0.6224, 0.3914], ["O", 0.4492, 0.6803, 0.3905], ["O", 0.6925, 0.7518, 0.2256], ["O", 0.8836, 0.1265, 0.5465], ["O", 0.4315, 0.064, 0.694], ["Ta", 0.3739, 0.938, 0.4951], ["O", 0.8053, 0.0039, 0.6523], ["Ta", 0.7816, 0.7358, 0.813], ["Ta", 0.3734, 0.9658, 0.8238], ["O", 0.2669, 0.7304, 0.4467], ["Ta", 0.6254, 0.184, 0.5538], ["O", 0.2108, 0.9394, 0.4649], ["Y", 0.8346, 0.6926, 0.5528], ["O", 0.9545, 0.85, 0.4104], ["O", 0.1417, 0.5749, 0.5853], ["O", 0.7824, 0.5542, 0.4799], ["O", 0.606, 0.7425, 0.7964], ["O", 0.4878, 0.7611, 0.7089], ["O", 0.987, 0.3852, 0.4917], ["Ta", 0.5658, 0.5861, 0.261], ["O", 0.4504, 0.4355, 0.4045], ["Y", 0.7358, 0.9213, 0.5018], ["O", 0.541, 0.9366, 0.6378], ["O", 0.2712, 0.9608, 0.5656], ["O", 0.0271, 0.5702, 0.4331], ["O", 0.746, 0.6864, 0.8771], ["O", 0.5728, 0.9984, 0.5308], ["Ta", 0.4079, 0.8865, 0.6922], ["Ta", 0.2767, 0.5067, 0.6011], ["O", 0.0403, 0.6772, 0.5268], ["O", 0.4572, 0.4692, 0.2072], ["Ta", 0.8747, 0.7202, 0.3574], ["O", 0.6287, 0.681, 0.4929], ["Ta", 0.0773, 0.9943, 0.4599], ["O", 0.5235, 0.2442, 0.5958], ["O", 0.2306, 0.7747, 0.6616], ["O", 0.4616, 0.421, 0.3136], ["O", 0.9339, 0.676, 0.8058], ["O", 0.8198, 0.2728, 0.3988], ["O", 0.7221, 0.8176, 0.5781], ["O", 0.3107, 0.7689, 0.5353], ["O", 0.3175, 0.8424, 0.7617], ["O", 0.5269, 0.1185, 0.8088], ["Ta", 0.5349, 0.8842, 0.3852], ["O", 0.0813, 0.9139, 0.7265], ["Ta", 0.1452, 0.5938, 0.4998], ["O", 0.7602, 0.2295, 0.609], ["O", 0.0544, 0.735, 0.3418], ["O", 0.8882, 0.3034, 0.2744], ["O", 0.1826, 0.1679, 0.5138], ["O", 0.6927, 0.9156, 0.4203], ["O", 0.9296, 0.9289, 0.8073], ["O", 0.6232, 0.3552, 0.4232], ["O", 0.6706, 0.7025, 0.6801], ["Ta", 0.3561, 0.2269, 0.5611], ["O", 0.0849, 0.2971, 0.5922], ["H", 0.9978, 0.0898, 0.2002], ["H", 0.8926, 0.9456, 0.319], ["H", 0.7774, 0.8233, 0.2425], ["H", 0.355, 0.4323, 0.2066], ["H", 0.4756, 0.8282, 0.8808], ["H", 0.9043, 0.5884, 0.8236], ["H", 0.52, 0.8008, 0.8249], ["H", 0.2808, 0.9587, 0.9143]]}, "structure_after_r2scan": {"lattice_angstrom": [[10.97, 0.0, 0.0], [-5.485, 9.5, 0.0], [0.0, 0.0, 26.017]], "sites_fractional": [["W", 0.227, 0.6634, 0.0493], ["S", 0.8936, 0.3301, 0.9895], ["S", 0.8943, 0.3304, 0.1103], ["W", 0.3942, 0.9969, 0.0495], ["S", 0.0597, 0.6629, 0.9891], ["S", 0.0606, 0.6635, 0.1098], ["W", 0.2268, 0.1633, 0.0492], ["S", 0.8935, 0.83, 0.9889], ["S", 0.8931, 0.8295, 0.1099], ["W", 0.3936, 0.4966, 0.0489], ["S", 0.0596, 0.1633, 0.9892], ["S", 0.0605, 0.1631, 0.1097], ["W", 0.5603, 0.8298, 0.0493], ["S", 0.2264, 0.4966, 0.9888], ["S", 0.2282, 0.4976, 0.1093], ["W", 0.5604, 0.33, 0.0496], ["S", 0.2263, 0.9963, 0.9897], ["S", 0.2267, 0.9966, 0.1096], ["W", 0.727, 0.6635, 0.0491], ["S", 0.3941, 0.3297, 0.9888], ["S", 0.3924, 0.3291, 0.109], ["W", 0.8932, 0.996, 0.0495], ["S", 0.5606, 0.6636, 0.9886], ["S", 0.56, 0.6632, 0.109], ["W", 0.7273, 0.1636, 0.0499], ["S", 0.3938, 0.83, 0.9892], ["S", 0.3938, 0.8298, 0.1097], ["W", 0.8934, 0.4966, 0.0498], ["S", 0.5616, 0.1642, 0.9896], ["S", 0.5603, 0.1634, 0.1101], ["W", 0.0594, 0.8294, 0.0495], ["S", 0.727, 0.4964, 0.9892], ["S", 0.7266, 0.4972, 0.1099], ["W", 0.0605, 0.3305, 0.0496], ["S", 0.7271, 0.997, 0.9891], ["S", 0.7266, 0.9959, 0.1099], ["O", 0.9106, 0.899, 0.5078], ["Ta", 0.8074, 0.421, 0.4443], ["Ta", 0.7427, 0.2074, 0.332], ["Ta", 0.6892, 0.5175, 0.6811], ["Y", 0.0537, 0.6868, 0.7402], ["Ta", 0.0558, 0.2182, 0.3875], ["O", 0.168, 0.3169, 0.322], ["O", 0.6157, 0.2775, 0.3251], ["O", 0.4677, 0.9784, 0.4369], ["Ta", 0.569, 0.5137, 0.4638], ["O", 0.1731, 0.5504, 0.3421], ["O", 0.6586, 0.5728, 0.7598], ["O", 0.4029, 0.0002, 0.8937], ["Ta", 0.1015, 0.0379, 0.7752], ["O", 0.4284, 0.6702, 0.6084], ["O", 0.0703, 0.2028, 0.7678], ["O", 0.324, 0.841, 0.3546], ["O", 0.8743, 0.577, 0.6949], ["O", 0.9636, 0.1376, 0.4544], ["Ta", 0.3335, 0.5035, 0.358], ["Ta", 0.1242, 0.3802, 0.7364], ["O", 0.1369, 0.1081, 0.396], ["Ta", 0.5936, 0.4265, 0.3565], ["O", 0.9596, 0.2776, 0.6875], ["O", 0.8078, 0.5118, 0.3737], ["O", 0.2196, 0.0087, 0.8211], ["O", 0.9722, 0.1065, 0.2357], ["Ta", 0.0358, 0.2649, 0.5178], ["O", 0.7109, 0.2967, 0.5044], ["O", 0.205, 0.4671, 0.5203], ["Ta", 0.1368, 0.7666, 0.5934], ["Ta", 0.1584, 0.6893, 0.3761], ["O", 0.9024, 0.149, 0.3405], ["O", 0.4657, 0.3797, 0.5122], ["O", 0.8432, 0.8516, 0.3128], ["O", 0.4616, 0.4422, 0.6911], ["O", 0.2181, 0.4667, 0.6716], ["Ta", 0.8769, 0.1832, 0.628], ["Ta", 0.3989, 0.2348, 0.684], ["O", 0.9861, 0.7794, 0.6124], ["O", 0.2603, 0.1725, 0.6299], ["O", 0.6985, 0.5761, 0.2994], ["O", 0.4242, 0.1324, 0.5122], ["Ta", 0.6109, 0.8147, 0.6387], ["O", 0.4312, 0.6403, 0.298], ["O", 0.2863, 0.1855, 0.7408], ["O", 0.6123, 0.014, 0.3312], ["O", 0.6957, 0.5328, 0.6104], ["O", 0.4519, 0.8318, 0.8449], ["O", 0.178, 0.3967, 0.414], ["O", 0.148, 0.4017, 0.2212], ["Ta", 0.0326, 0.2831, 0.2666], ["O", 0.6036, 0.3225, 0.6928], ["Ta", 0.4998, 0.6072, 0.7404], ["O", 0.0633, 0.492, 0.7632], ["O", 0.3185, 0.4869, 0.7657], ["O", 0.3359, 0.3925, 0.5838], ["O", 0.6694, 0.621, 0.3931], ["O", 0.4239, 0.6777, 0.3934], ["O", 0.6761, 0.7576, 0.2282], ["O", 0.8605, 0.123, 0.5469], ["O", 0.3909, 0.0508, 0.6867], ["Ta", 0.3499, 0.931, 0.4974], ["O", 0.7891, 0.0, 0.6519], ["Ta", 0.7688, 0.7306, 0.8137], ["Ta", 0.3732, 0.9682, 0.8206], ["O", 0.2429, 0.7335, 0.4484], ["Ta", 0.6016, 0.1805, 0.5555], ["O", 0.1881, 0.9388, 0.4681], ["Y", 0.8155, 0.6916, 0.5547], ["O", 0.9341, 0.8458, 0.4119], ["O", 0.1162, 0.5668, 0.586], ["O", 0.7616, 0.5519, 0.4815], ["O", 0.5925, 0.7366, 0.797], ["O", 0.4706, 0.7545, 0.7089], ["O", 0.9621, 0.3829, 0.4928], ["Ta", 0.5462, 0.5918, 0.2623], ["O", 0.429, 0.4326, 0.4055], ["Y", 0.7111, 0.9174, 0.5037], ["O", 0.5237, 0.934, 0.6405], ["O", 0.2521, 0.949, 0.5676], ["O", 0.0066, 0.566, 0.4338], ["O", 0.7324, 0.6827, 0.8776], ["O", 0.5486, 0.9942, 0.533], ["Ta", 0.3874, 0.8836, 0.6941], ["Ta", 0.2575, 0.5053, 0.6017], ["O", 0.0185, 0.6731, 0.5283], ["O", 0.4389, 0.4786, 0.208], ["Ta", 0.8536, 0.7188, 0.3581], ["O", 0.6063, 0.6795, 0.4934], ["Ta", 0.0554, 0.9933, 0.4608], ["O", 0.4989, 0.2414, 0.5979], ["O", 0.2129, 0.7619, 0.6631], ["O", 0.4417, 0.4258, 0.3145], ["O", 0.9144, 0.6628, 0.8071], ["O", 0.7981, 0.271, 0.3996], ["O", 0.6998, 0.8115, 0.5791], ["O", 0.2906, 0.7601, 0.5366], ["O", 0.2955, 0.8284, 0.763], ["O", 0.5177, 0.0984, 0.788], ["Ta", 0.5111, 0.8831, 0.3868], ["O", 0.0673, 0.9022, 0.729], ["Ta", 0.1226, 0.5905, 0.501], ["O", 0.7386, 0.2269, 0.61], ["O", 0.0315, 0.7305, 0.3423], ["O", 0.8671, 0.3037, 0.2761], ["O", 0.1608, 0.1662, 0.5147], ["O", 0.6686, 0.9127, 0.4219], ["O", 0.9185, 0.923, 0.8087], ["O", 0.6021, 0.3536, 0.4237], ["O", 0.6545, 0.6979, 0.6806], ["Ta", 0.3353, 0.228, 0.5608], ["O", 0.0635, 0.2939, 0.5923], ["H", 0.0035, 0.1021, 0.2011], ["H", 0.8694, 0.9475, 0.3217], ["H", 0.7657, 0.8284, 0.2424], ["H", 0.3373, 0.4438, 0.2062], ["H", 0.483, 0.8499, 0.8803], ["H", 0.8889, 0.583, 0.8291], ["H", 0.508, 0.7959, 0.8256], ["H", 0.3411, 0.0202, 0.9138]]}, "definitions": "The barrier for holes is the channel's valence edge less the insulator's, and that for electrons is the insulator's conduction edge less the channel's. By our own rule, the glass's valence edge passes over one filled level for every 20 anions, which in oxides usually puts it 0.2 to 0.7 eV under the highest, and with nitrogen can put it further. Its conduction edge passes over up to as many empty levels that are spread over fewer than ten atoms.", "run_times": ["r²SCAN and HSE06 on the channel in our DFT code, 2 runs (3 to 12 atoms): 22 to 28 s each on 16 vCPUs (AMD EPYC, Intel Xeon).", "melt, quench and vibrations of the glass with PET-MAD, 6 runs (102 atoms): 2,096 to 2,597 s each on 4 vCPUs (AMD EPYC).", "r²SCAN relaxation of the glass in our DFT code, 6 runs (102 atoms): 348 to 755 s each on 16 vCPUs (AMD EPYC).", "levels of the glass in our DFT code, once with HSE06 and twice with dielectric-dependent PBE0, 6 runs (102 atoms): 241 to 563 s each on 16 vCPUs (AMD EPYC).", "melt and quench of the film with PET-MAD, 16 runs (121 atoms): 1,140 to 2,093 s each on 4 vCPUs (AMD EPYC, Intel Xeon).", "relaxation of the sheet on the film with PET-MAD and D3, 16 runs (157 atoms): 261 to 845 s each on 4 vCPUs (AMD EPYC, Intel Xeon).", "r²SCAN+rVV10 relaxation of the stack in our DFT code, 16 runs (157 atoms): 61 to 223 s each on 16 vCPUs (AMD EPYC, Intel Xeon)."]}